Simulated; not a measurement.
{"formula": "Ti2TaW", "space_group": "Imma", "property": "Bader charges", "method": {"name": "r²SCAN, with Bader's analysis of the density", "program": "our DFT code", "known_error": "In our tests on over 100 crystals, our DFT code's and VASP's mean charges of an element differed by 0.01 e in the median, and by about 0.3 e at most, in perchlorates, where our DFT code's match a calculation with all the electrons."}, "notes": ["Sites are numbered by element in the order of the structure's list, and are given only where an element's atoms differ by 0.05 e or more.", "A Bader charge is not an oxidation state: in a salt it's usually smaller, and in an alloy it also counts how the atoms share the space.", "Our own script averages the atoms' charges, and gives any maximum of the density on a bond between two like atoms of a non-metal or metalloid to those atoms.", "Electrons between the atoms, as in an electride, count as an atom's unless the density has a maximum there.", "The values leave out spin–orbit coupling.", "The remaining notes are on the crystal's structure and ground state.", "r²SCAN can give a metal moments that are too large, or that the real one lacks, and can choose the wrong order."], "caution": "The crystal's structure or ground state is in some doubt; see the notes after the results.", "values": {"mean_charges_e": {"Ti": 0.81, "Ta": -0.29, "W": -1.33}, "charges_of_unlike_sites_e": {"Ti1": 0.84, "Ti2": 0.78}, "mean_basin_volumes_Å3": {"Ti": 13.0, "Ta": 19.3, "W": 22.8}}, "structure": {"cell": {"a": 4.541, "b": 4.594, "c": 13.061}, "sites": [["Ti", "4e", 0, 0.25, 0.1799], ["Ti", "4e", 0, 0.25, 0.6825], ["Ta", "4e", 0, 0.25, 0.9412], ["W", "4e", 0, 0.25, 0.4412]], "relaxed_in": "r²SCAN", "starting_structure": "a calculated one from the Alexandria database"}, "ground_state": {"method": "r²SCAN", "program": "our DFT code", "energy_above_hull_meV_per_atom": 106, "magnetic_order": "ferromagnetic", "kind_of_order_is_decided_in_this_method": false}, "notes_on_the_results": {"notes": ["The remaining notes are on the crystal's structure and ground state.", "The crystal's relaxation began in space group C2/m with 8 atoms in the primitive cell, and ended within 0.03 Å of the higher symmetry of space group Imma.", "The magnetic order is undecided, since the lowest states are too close to rank with confidence."]}, "run_times": {"this_property": ["Our DFT code, r²SCAN single point with Bader charges (8 atoms, 720 k-points, spin-polarised): 30 s on 16 vCPUs (AMD EPYC)."]}}